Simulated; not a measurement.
{"material": "amorphous SiO₂/largely crystalline HfO₂ with an oxide layer of 75% Lu and 25% W", "family": "dipole layers between amorphous silica and largely crystalline hafnia", "design": {"dopant": "W", "codopant": "Lu", "share": 75}, "added_cations_1e14_per_cm2": {"Lu": 5.44, "W": 1.81}, "method": "Learned potentials made this structure. NEP89 quenched the two films, and PET-MAD relaxed them, and then, with every mass set to 25 u, melted the middle of the stack at 5000 K, held it at 3200 K for 4.5 ps, cooled it to 1400 K in 9 ps and then to 100 K, and relaxed it. r²SCAN at 500 eV (PAW, Γ point, dipole correction) then relaxed it for up to 12 steps, towards 0.12 eV/Å. Atoms tagged 0 stayed where the potentials put them, and those tagged 2 moved as one body. The undoped stacks' and crystalline oxides' values were calculated beforehand in the DFT code, with the same PAW files. A threshold shift is the vacuum step of a blank, which is the same stack with a layer of HfO₂, less this stack's.", "check_against_measurements": "This method missed its check: for six elements, differences between mean shifts were 0.32 V off, where 0.25 was allowed and predicting no change gives 0.44. That supports a large change's direction, and not its size. The other quantities are unchecked. No measured shift was compared for Lu. No measured shift was compared for W.", "limits": "There is no silicon channel, gate metal or fixed charge, and the layer was put at the interface by hand. The potentials have no explicit long-range electrostatics. PET-MAD's energies favour large dipoles more than r²SCAN's do, so it probably exaggerates differences between layers. The slab's free faces can set its gap. The melt's height is fixed by an assumed volume for each oxide, which the added thickness mostly repeats.", "note": "This is one small glass. Its step scatters from glass to glass by 0.6 to 1.2 V, depending on the layer, so only the mean of many is a prediction. A state's shares are as the DFT code divides it among the atoms, and another division would give other shares.", "zero_of_the_shifts": "The blank only adds HfO₂ to HfO₂, which should shift nothing, yet its vacuum step lies 0.26 ± 0.05 V from that of the stack with no layer, for an unknown cause. So the zero of these shifts is unsure by about that much, and those from the blank were mostly more negative than the measured ones. This layer's mean shift is negative from the blank and positive from the stack with no layer, so the calculation doesn't show which way it moves a threshold.", "threshold_shift_of_all_cells_V": {"mean": -0.104, "standard_error": 0.07, "cells": 127, "mean_from_the_stack_with_no_layer": 0.164}, "r2SCAN": {"vacuum_step_hafnia_less_silica_eV": -0.524, "slab_gap_eV": 3.509, "highest_filled_state_shares": {"Si": 0.01, "O": 0.88, "Hf": 0.0, "Lu": 0.1, "W": 0.0}, "lowest_empty_state_shares": {"Si": 0.0, "O": 0.39, "Hf": 0.03, "Lu": 0.06, "W": 0.52}, "threshold_shift_V": -0.743, "largest_force_left_eV_per_angstrom": 0.111, "dopants": {"Lu": {"effective_coordination_number": 4.78, "oxygen_bond_angstrom": 2.188, "share_of_its_oxygens_on_Si": 0.45, "share_of_its_oxygens_on_Hf": 0.32}, "W": {"effective_coordination_number": 4.46, "oxygen_bond_angstrom": 1.834, "share_of_its_oxygens_on_Si": 0.0, "share_of_its_oxygens_on_Hf": 0.7}}, "Si_O_Si_bridges": 44, "oxygens_on_one_Si": 8, "O_O_bonds": 0}, "structure_from_the_learned_potentials": {"cell_angstrom": [10.5, 10.5, 29.0], "elements": "Si O Si O O O O O O Si O O Si O O O Si O O O Si O O O Si O O O O O Si O Si Si Si Si Si Si O O O O O Si Si O O O Si O O Si O Si Si O O Si O Si O O O O Si O O O O O Si O O O O Hf O O O O Hf O O Hf O Hf Hf O O O O O Hf O Hf O Hf O Hf Hf Hf O Hf O Hf O Hf O Hf O O Hf O O Hf O Hf O O O O O O Hf Hf Hf Hf O O O O Hf O O O O O O O O O Hf O O O O Lu O Lu Lu W O Lu O O O W O O Lu O Lu O O O O O", "tags": "11010110011110111000000011111010111100011100100100101001100110111001000112222112122212121111211211121212221122211211221112111221122222221111221211111111111111111111111", "positions_angstrom": [[7.557, 6.661, 13.54], [8.235, 0.336, 12.287], [9.562, 9.841, 6.32], [0.02, 6.974, 11.318], [8.583, 8.67, 5.712], [9.898, 2.377, 11.687], [1.205, 4.314, 11.994], [3.155, 3.699, 7.875], [9.185, 4.072, 5.615], [5.678, 2.856, 11.446], [4.3, 8.241, 9.426], [0.452, 9.482, 11.992], [8.027, 8.133, 9.433], [2.905, 9.26, 7.608], [4.831, 4.149, 11.885], [5.943, 3.149, 9.876], [2.982, 9.158, 9.199], [1.441, 1.63, 7.31], [7.373, 2.01, 5.794], [2.531, 6.176, 7.325], [7.741, 3.559, 6.246], [5.068, 5.57, 7.604], [2.299, 7.861, 5.384], [6.284, 1.317, 8.066], [1.538, 9.653, 13.222], [1.193, 2.96, 9.626], [9.452, 8.88, 9.775], [4.866, 1.456, 11.671], [4.73, 9.213, 11.74], [8.574, 0.166, 7.337], [5.391, 8.165, 10.632], [7.752, 3.458, 7.902], [4.296, 5.554, 11.218], [7.05, 2.445, 8.948], [3.918, 0.151, 11.502], [8.414, 1.708, 11.538], [7.122, 0.737, 6.81], [2.515, 6.272, 5.707], [0.587, 4.054, 7.33], [3.456, 6.28, 12.387], [3.288, 0.058, 10.001], [3.514, 5.387, 9.785], [2.121, 0.061, 5.406], [1.067, 1.28, 5.742], [9.212, 5.96, 10.987], [4.037, 5.784, 5.23], [10.129, 0.573, 5.407], [1.613, 8.525, 9.819], [3.575, 5.255, 8.159], [0.416, 9.106, 6.832], [7.164, 2.737, 12.218], [7.108, 8.424, 6.411], [9.708, 4.574, 10.362], [5.492, 5.781, 6.044], [1.964, 9.177, 6.281], [6.85, 8.787, 10.335], [5.527, 6.578, 10.902], [1.657, 3.068, 8.047], [7.347, 8.009, 7.97], [0.333, 3.52, 10.92], [8.306, 6.604, 9.836], [6.373, 9.893, 6.251], [6.334, 7.668, 13.144], [2.788, 0.081, 12.636], [0.254, 8.517, 10.71], [0.985, 2.749, 5.032], [1.237, 5.369, 5.159], [8.096, 1.726, 9.944], [6.233, 7.219, 5.778], [6.572, 4.59, 5.718], [0.334, 4.105, 5.73], [5.505, 9.85, 14.466], [2.117, 8.176, 13.599], [2.353, 8.127, 22.147], [0.59, 3.194, 23.962], [4.102, 7.013, 22.434], [5.848, 5.607, 21.948], [1.243, 9.37, 17.22], [7.456, 9.52, 20.05], [7.606, 0.387, 23.899], [7.557, 8.046, 18.656], [4.098, 3.198, 23.96], [0.596, 0.385, 23.905], [4.096, 1.762, 22.436], [0.558, 1.53, 20.274], [0.602, 7.011, 22.44], [9.449, 5.333, 19.912], [7.594, 3.196, 23.958], [9.587, 4.227, 17.902], [9.354, 6.698, 18.472], [0.308, 6.627, 16.422], [7.496, 4.305, 19.568], [9.344, 4.346, 23.535], [6.051, 9.252, 17.862], [5.69, 5.481, 19.902], [2.34, 0.35, 21.95], [9.318, 0.136, 19.802], [0.676, 4.222, 19.925], [7.634, 2.704, 18.351], [2.344, 4.345, 23.535], [2.43, 0.205, 19.893], [5.846, 2.878, 22.14], [0.538, 8.055, 18.474], [4.094, 5.637, 23.902], [0.592, 1.76, 22.433], [4.108, 8.446, 23.962], [1.953, 0.413, 16.267], [0.596, 6.736, 20.272], [5.847, 4.347, 23.529], [7.602, 8.446, 23.96], [5.852, 8.13, 22.139], [4.184, 8.239, 17.655], [7.16, 3.728, 16.631], [9.345, 5.606, 21.954], [2.496, 5.541, 19.725], [9.373, 1.622, 18.297], [9.355, 9.598, 23.531], [9.356, 8.128, 22.147], [2.044, 4.243, 17.795], [2.49, 7.111, 18.35], [4.526, 7.243, 15.87], [0.607, 8.443, 23.968], [6.058, 1.462, 18.097], [5.761, 0.214, 19.701], [0.67, 2.711, 18.508], [7.597, 1.762, 22.429], [5.855, 9.595, 23.53], [7.573, 6.786, 20.304], [3.97, 9.508, 19.355], [5.849, 0.354, 21.948], [7.593, 5.639, 23.907], [7.602, 7.013, 22.434], [4.099, 0.387, 23.904], [2.343, 2.874, 22.15], [9.35, 0.353, 21.944], [2.338, 5.602, 21.952], [2.152, 1.295, 18.256], [0.706, 9.494, 19.906], [4.105, 6.748, 20.396], [9.216, 9.185, 18.318], [0.596, 5.635, 23.912], [2.353, 9.596, 23.536], [7.602, 1.54, 20.22], [9.344, 2.88, 22.142], [4.133, 4.371, 19.538], [1.082, 2.407, 16.358], [5.411, 0.73, 16.059], [4.125, 1.353, 20.367], [5.9, 5.625, 16.27], [4.392, 8.169, 13.945], [2.666, 3.592, 16.147], [7.286, 1.26, 15.059], [7.742, 3.281, 14.618], [2.135, 4.656, 14.831], [1.062, 10.464, 14.514], [3.703, 9.845, 16.484], [9.394, 5.618, 16.599], [3.491, 1.916, 15.689], [8.368, 5.821, 12.347], [7.512, 9.693, 13.867], [6.867, 5.365, 14.336], [1.569, 5.972, 13.18], [4.312, 4.227, 16.45], [7.874, 6.613, 16.578], [5.77, 6.676, 18.244], [8.567, 7.755, 14.171], [9.448, 4.568, 15.139]]}, "structure_after_r2SCAN": {"cell_angstrom": [10.5, 10.5, 29.0], "elements": "Si O Si O O O O O O Si O O Si O O O Si O O O Si O O O Si O O O O O Si O Si Si Si Si Si Si O O O O O Si Si O O O Si O O Si O Si Si O O Si O Si O O O O Si O O O O O Si O O O O Hf O O O O Hf O O Hf O Hf Hf O O O O O Hf O Hf O Hf O Hf Hf Hf O Hf O Hf O Hf O Hf O O Hf O O Hf O Hf O O O O O O Hf Hf Hf Hf O O O O Hf O O O O O O O O O Hf O O O O Lu O Lu Lu W O Lu O O O W O O Lu O Lu O O O O O", "tags": "11010110011110111000000011111010111100011100100100101001100110111001000112222112122212121111211211121212221122211211221112111221122222221111221211111111111111111111111", "positions_angstrom": [[7.576, 6.679, 13.423], [8.276, 0.351, 12.219], [9.562, 9.841, 6.32], [0.041, 6.991, 11.25], [8.583, 8.67, 5.712], [9.898, 2.421, 11.661], [1.2, 4.369, 11.942], [3.155, 3.699, 7.875], [9.185, 4.072, 5.615], [5.68, 2.893, 11.409], [4.364, 8.268, 9.39], [0.456, 9.531, 11.887], [8.06, 8.146, 9.406], [2.905, 9.26, 7.608], [4.838, 4.18, 11.869], [5.943, 3.185, 9.843], [3.028, 9.159, 9.187], [1.441, 1.63, 7.31], [7.373, 2.01, 5.794], [2.531, 6.176, 7.325], [7.741, 3.559, 6.246], [5.068, 5.57, 7.604], [2.299, 7.861, 5.384], [6.284, 1.317, 8.066], [1.529, 9.713, 13.12], [1.21, 2.942, 9.62], [9.496, 8.889, 9.695], [4.876, 1.494, 11.618], [4.749, 9.256, 11.682], [8.574, 0.166, 7.337], [5.438, 8.181, 10.614], [7.752, 3.458, 7.902], [4.304, 5.584, 11.199], [7.043, 2.453, 8.935], [3.934, 0.188, 11.446], [8.43, 1.734, 11.495], [7.122, 0.737, 6.81], [2.515, 6.272, 5.707], [0.587, 4.054, 7.33], [3.463, 6.326, 12.35], [3.309, 0.081, 9.948], [3.506, 5.403, 9.778], [2.121, 0.061, 5.406], [1.067, 1.28, 5.742], [9.249, 5.962, 10.91], [4.037, 5.784, 5.23], [10.129, 0.573, 5.407], [1.674, 8.494, 9.8], [3.575, 5.255, 8.159], [0.416, 9.106, 6.832], [7.175, 2.76, 12.161], [7.108, 8.424, 6.411], [9.744, 4.584, 10.272], [5.492, 5.781, 6.044], [1.964, 9.177, 6.281], [6.904, 8.795, 10.332], [5.543, 6.585, 10.854], [1.657, 3.068, 8.047], [7.347, 8.009, 7.97], [0.346, 3.541, 10.887], [8.342, 6.614, 9.77], [6.373, 9.893, 6.251], [6.363, 7.693, 13.028], [2.791, 0.138, 12.565], [0.288, 8.527, 10.638], [0.985, 2.749, 5.032], [1.237, 5.369, 5.159], [8.104, 1.74, 9.91], [6.233, 7.219, 5.778], [6.572, 4.59, 5.718], [0.334, 4.105, 5.73], [5.562, 9.868, 14.353], [2.122, 8.248, 13.498], [2.346, 8.149, 21.959], [0.583, 3.216, 23.774], [4.095, 7.035, 22.246], [5.841, 5.629, 21.76], [1.245, 9.432, 17.085], [7.453, 9.551, 19.868], [7.6, 0.409, 23.711], [7.548, 8.087, 18.474], [4.091, 3.22, 23.772], [0.59, 0.407, 23.717], [4.089, 1.784, 22.247], [0.553, 1.559, 20.085], [0.595, 7.032, 22.252], [9.445, 5.37, 19.726], [7.587, 3.218, 23.77], [9.59, 4.286, 17.711], [9.359, 6.74, 18.29], [0.319, 6.68, 16.236], [7.486, 4.335, 19.391], [9.338, 4.368, 23.347], [6.036, 9.296, 17.678], [5.681, 5.511, 19.724], [2.334, 0.372, 21.762], [9.313, 0.168, 19.612], [0.66, 4.252, 19.748], [7.623, 2.73, 18.193], [2.337, 4.367, 23.347], [2.419, 0.232, 19.71], [5.839, 2.9, 21.952], [0.534, 8.087, 18.308], [4.088, 5.659, 23.713], [0.585, 1.782, 22.245], [4.102, 8.468, 23.774], [1.949, 0.452, 16.113], [0.592, 6.767, 20.087], [5.84, 4.369, 23.341], [7.595, 8.468, 23.772], [5.846, 8.152, 21.95], [4.169, 8.263, 17.485], [7.144, 3.753, 16.47], [9.338, 5.628, 21.766], [2.491, 5.565, 19.548], [9.366, 1.664, 18.115], [9.348, 9.62, 23.343], [9.349, 8.15, 21.959], [2.05, 4.27, 17.632], [2.478, 7.143, 18.178], [4.527, 7.252, 15.72], [0.6, 8.465, 23.779], [6.05, 1.498, 17.945], [5.747, 0.242, 19.531], [0.661, 2.742, 18.331], [7.591, 1.784, 22.241], [5.848, 9.617, 23.342], [7.568, 6.822, 20.114], [3.958, 9.542, 19.167], [5.843, 0.375, 21.76], [7.586, 5.661, 23.719], [7.595, 7.035, 22.246], [4.092, 0.409, 23.716], [2.336, 2.896, 21.962], [9.344, 0.375, 21.756], [2.332, 5.624, 21.764], [2.164, 1.344, 18.083], [0.692, 9.524, 19.735], [4.1, 6.78, 20.201], [9.206, 9.228, 18.126], [0.589, 5.657, 23.724], [2.347, 9.618, 23.348], [7.602, 1.57, 20.04], [9.337, 2.902, 21.954], [4.13, 4.398, 19.369], [1.069, 2.44, 16.192], [5.408, 0.748, 15.938], [4.117, 1.374, 20.179], [5.898, 5.639, 16.125], [4.405, 8.213, 13.844], [2.669, 3.612, 15.998], [7.318, 1.281, 14.952], [7.767, 3.309, 14.482], [2.124, 4.677, 14.69], [0.992, 10.521, 14.385], [3.692, 9.857, 16.289], [9.4, 5.677, 16.418], [3.488, 1.933, 15.532], [8.4, 5.816, 12.26], [7.577, 9.732, 13.824], [6.87, 5.391, 14.201], [1.546, 6.045, 13.119], [4.316, 4.246, 16.277], [7.868, 6.651, 16.42], [5.76, 6.717, 18.07], [8.617, 7.748, 14.055], [9.461, 4.619, 14.962]]}, "run_times": ["melt and quench of 2 cells with the learned potential PET-MAD, 64 runs (167 atoms): 3,317 to 6,830 s each on 4 vCPUs (AMD EPYC).", "r²SCAN relaxation, 128 runs (167 atoms): 148 to 882 s each on 16 vCPUs (AMD EPYC, Intel Xeon).", "HSE06 single point, 4 runs (167 atoms): 535 to 853 s each on 16 vCPUs (AMD EPYC, Intel Xeon)."]}